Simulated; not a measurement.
{"formula": "Ti3GaO", "space_group": "Cmcm", "property": "optical response and colour of a metal", "method": {"name": "r²SCAN", "program": "dft", "known_error": "In our tests on 21 metals, its reflectance near 633 nm missed the measured one by 4 percentage points in the median, but by 19 to 28 in copper, TiN and AuAl₂, and in an earlier test by 38 in VN."}, "notes": ["The spectrum is that of independent particles, without local fields or spin–orbit coupling. The free electrons' damping isn't calculated, but taken as 0.1 eV. The transitions between bands are smeared by 0.1 eV, and their lifetimes, which would smooth peaks and dips, are left out.", "A reflectance is a flat surface's at normal incidence, and the colour is that of its mirror reflection in daylight. They and ε are means over polarisations. The film is free-standing and has that mean ε, and the sunlight is AM1.5G. The sphere is far smaller than the wavelength, and a value for a range is a mean over photon energy.", "The lowest plasmon is taken as the first energy at which ε₁ rises through zero with an ε₂ under 2, or under 5 if that zero is sharp. The strongest peak of energy loss can lie far higher. Over 8 eV ε₁ often grazes zero, so the plasmon can be many eV wide, and another zero could have counted. Its energy hasn't been tested against measurement."], "structure": {"cell": {"a": 3.108, "b": 10.509, "c": 8.219}, "sites": [["Ti", "4c", 0, 0.0429, 0.25], ["Ti", "8f", 0, 0.3696, 0.0422], ["Ga", "4c", 0, 0.7457, 0.25], ["O", "4a", 0, 0, 0]], "relaxed_in": "r²SCAN", "starting_structure": "a calculated one, made by putting other elements into a structure from the Materials Project or the Crystallography Open Database and relaxing it with the learned potential PET-OMat"}, "values": {"unscreened_plasma_energy_of_free_electrons_eV": 3.27, "least_unscreened_plasma_energy_over_polarisations_eV": 2.01, "polarisation_of_plasmon_and_onset": "along a", "lowest_plasmon_eV": 17.17, "interband_onset_eV": null, "reflectance_percent": {"450 nm": 49, "550 nm": 52, "633 nm": 52, "650 nm": 52}, "permittivity_at_633_nm": {"ε1": 2.6, "ε2": 21}, "interband_ε2": {"0.5 eV": 53, "0.75 eV": 40, "1 eV": 29, "1.25 eV": 27, "1.5 eV": 24, "2 eV": 21, "3 eV": 14, "5 eV": 8.1}, "colour_CIELAB": {"L*": 77, "a*": -1, "b*": 3, "C*": 3}, "sunlight_absorbed_by_an_opaque_piece_percent": 44, "daylight_through_a_10_nm_film_percent": 24, "width_of_hyperbolic_range_eV": 0.0, "absorption_of_a_small_sphere_in_water_um2_per_um3": {"400 to 700 nm": 15, "700 to 1350 nm": 5.7}, "mean_interband_ε2_from_800_to_2500_nm": 33}, "ground_state": {"method": "r²SCAN", "program": "dft", "energy_above_hull_meV_per_atom": 0, "magnetic_order": "none"}, "notes_on_the_results": {"notes": ["The free electrons' plasma energy is 3.27 eV (4.7 along a, 2.0 along b and 2.5 along c). The plasmon is given for light polarised along a, where the crystal conducts best. That polarisation's ε₁ first rises through zero at 1.73 eV, but with an ε₂ of 17 that is too damped to count as a plasmon. The lowest zero that is sharp, or has little loss, is the plasmon at 17.17 eV. By axis, the lowest plasmons are: none under 8 eV (a zero at 1.73 eV is too damped) along a, none under 8 eV (a zero at 0.21 eV is too damped) along b and 7.94 eV (a zero at 0.62 eV is too damped) along c.", "For light polarised along a, the ε₂ of the transitions between bands is already over 1 at 0.3 eV, the lowest energy that is looked at, so no onset is given. A clear window, in which it stays under 1 just above the plasmon, is looked for only where the plasmon lies under 5 eV.", "At 633 nm, depending on the polarisation, it reflects 50% along a, 55% along b and 52% along c, a contrast of 6 points by the unrounded values.", "The absorption of a small sphere of it in water has no strong, clear peak between 0.5 and 5 eV, but rises to 58 μm² per μm³ by 5 eV. The sphere's plasmon needs ε₁ near −3.5 and a small ε₂.", "From 0.3 eV, the lowest energy that is looked at, to 1.72 eV, ε₁ is negative for one polarisation and positive for another, and that is the widest of several such stretches. But to count as hyperbolic it has to be larger in size than ε₂ in both, and no such range is 0.05 eV wide. Within that stretch it comes nearest at 1.12 eV, where ε is −7.6 + 21i along a, 4.0 + 33i along b and 9.4 + 29i along c."]}, "run_times": {"this_property": ["r²SCAN single point with independent-particle optics (10 atoms, 432 k-points, 73 empty bands): 36 min on 4 vCPUs (AMD EPYC)."]}}